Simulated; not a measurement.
{"formula": "VRh6Pd", "space_group": "P4/mmm", "property": "electric field gradients and quadrupole couplings", "method": {"name": "r²SCAN", "program": "our DFT code", "known_error": "In our tests on 74 crystals, 83 quadrupole couplings of various elements lay typically 10% from the measured ones, and within 25% four times in five, though small ones can be far off."}, "notes": ["The gradients are for atoms at rest. Vzz is the tensor's principal value of largest size. A coupling is the size of eQVzz/h, for the isotope's tabulated quadrupole moment Q (Stone, IAEA, INDC(NDS)-0833, 2021). A site's number counts its element's sites in the structure's order.", "The gradient at Pd is what is left of large parts that cancel. In our repeats of gradients over 0.3 × 10²¹ V/m² that passed our other checks, our DFT code's and VASP's sizes differed by over a quarter at 3 of 36 sites of Pd and 12 of 55 of Pt."], "caution": "Some of these results are doubtful; see the notes after them.", "structure": {"cell": {"a": 3.802, "c": 7.597}, "sites": [["V", "1a", 0, 0, 0], ["Rh", "1c", 0.5, 0.5, 0], ["Rh", "1d", 0.5, 0.5, 0.5], ["Rh", "4i", 0, 0.5, 0.2403], ["Pd", "1b", 0, 0, 0.5]], "relaxed_in": "r²SCAN", "starting_structure": "a calculated one from the Alexandria database"}, "values": {"sites": {"V": {"Vzz_1e21_V_per_m2": -1.01, "asymmetry": 0.0, "Vzz_axis": "along c", "isotope": "51V", "quadrupole_coupling_size_MHz": 1.27, "highest_NQR_line_MHz": 0.273}, "Rh1": {"Vzz_1e21_V_per_m2": -2.83, "asymmetry": 0.0}, "Rh2": {"Vzz_1e21_V_per_m2": 1.49, "asymmetry": 0.0}, "Rh3": {"Vzz_1e21_V_per_m2": 1.11, "asymmetry": 0.92}, "Pd": {"Vzz_1e21_V_per_m2": -1.09, "asymmetry": 0.0, "isotope": "105Pd", "quadrupole_coupling_size_MHz": 17.4, "highest_NQR_line_MHz": 5.21}}}, "ground_state": {"method": "r²SCAN", "program": "our DFT code", "energy_above_hull_meV_per_atom": 27, "magnetic_order": "none"}, "notes_on_the_results": {"notes": ["By Löwdin's projections, V's d orbitals hold 3.75 electrons, and dxy + dx²−y² − (dxz + dyz)/2 − dz² is −0.06, with z along the axis of Vzz. These counts move charge from anions to cations, so they compare only between sites with like neighbours, and to about 0.03 electron. A positive imbalance makes Vzz more positive, but uneven p orbitals, which aren't counted, often outweigh it.", "At Rh1, Rh2, Rh3 and Pd, a coarser mesh of k-points may change the gradient by up to a quarter, or by 0.04 × 10²¹ V/m² where it is small.", "Where the asymmetry is near 1, Vzz's sign and axis say little."]}, "run_times": {"this_property": ["Our DFT code, r²SCAN single point with electric field gradients (8 atoms, 3,584 k-points): 21 s on 16 vCPUs (AMD EPYC).", "Our DFT code, r²SCAN single point with electric field gradients (8 atoms, 1,690 k-points): 34 s on 4 vCPUs (AMD EPYC).", "Our DFT code, r²SCAN single point (8 atoms, 810 k-points): 29 s on 4 vCPUs (AMD EPYC).", "Together these used 9.8 vCPU-minutes."]}}